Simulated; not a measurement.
{"formula": "MoO3", "space_group": "P6_3/m", "property": "point defect", "of": {"defect": "Nb on Mo's site"}, "method": {"name": "r²SCAN supercell at one k-point, searched from several starting structures in PBEsol, relaxed in VASP, given its energies by single points in our DFT code, corrected for its size, and set against HSE06's band edges", "program": "VASP 6.6.1 for the supercells' structures, with our DFT code for their energies, our DFT code for the band edges and the permittivity, and pydefect 0.10.1 for the correction", "known_error": "Twenty-four acceptors' levels were 0.26 eV from measured ones on average, and mostly too deep; formation energies were 0.5 eV off for Schottky and Frenkel pairs, nearly all in halides, and a like calculation of neutral oxygen vacancies was 0.8 eV off. All those tests but the oxygen vacancies' had VASP's energies for the supercells, and not our DFT code's. The cells weren't relaxed again in our DFT code, which would usually change the energies only slightly. A capture's relaxation and emission peak are more sensitive to that."}, "notes": ["Charges from +3 to −1 were calculated, in a supercell of 72 atoms whose images lie 10.7 Å apart. There, at one mean-value k-point, away from Γ, VASP relaxed 16 defect structures with PBEsol, and then, with r²SCAN, the best at each charge that the defect held. A relaxation stops, often at its first step in the second functional, once it is predicted to gain under 4 meV more in the first or 8 meV in the second, and that gain is counted. One that runs out of steps may have up to 50 meV left. The size correction (after Kumagai and Oba) uses a static permittivity of 7.7 to 15.1 by axis.", "Where Nb has a partly filled d or f shell, its levels are less sure, since r²SCAN misplaces such a shell.", "This Nb has no valence electron left to give once the defect's charge is −1, so at +1 the further holes are on the host's atoms. Only the nearest neighbours are listed, so longer bonds may be left out. In such a compound of Mo, HSE06's gap may be too wide as well as too narrow, and the levels' depths err with it. The edges' error also passes into the formation energies of charged states, and of those with a shallow or localised carrier.", "The remaining notes are on the crystal's structure and ground state.", "In a wide-gap oxide of Ti, V, Nb, Ta, Mo or W, the gap in r²SCAN is typically 0 to 15% below the measured edge of absorption, by our tests."], "caution": "Some of these results are doubtful; see the notes after them.", "values": {"host_band_gap_eV": 4.32, "stable_charges": null, "transition_levels": [{"charges": "+2/+1", "above_valence_band_eV": 1.26, "below_conduction_band_eV": 3.06}, {"charges": "+1/-1", "above_valence_band_eV": null, "below_conduction_band_eV": null}], "formation_energy_with_fermi_level_at_valence_band_top_eV": {"+3": -1.04, "+2": -1.22, "+1": null, "0": 1.83, "-1": 3.49}, "formation_energy_with_fermi_level_in_mid_gap_eV": 1.33, "growth_for_these_energies": {"chemical_potentials_from_elements_at_0_K_eV": {"Nb": -10.16, "Mo": -8.14}, "in_equilibrium_with": ["the phases into which the crystal would decompose, in its place", "solid Mo₉O₂₆ from the Materials Project", "solid Nb₁₂MoO₃₃ (structure by analogy)"]}, "unpaired_electrons": {"+2": 1, "+1": null, "-1": 0}, "capture_of_a_carrier": {"charge_before": 0, "captures": "electron", "zero_phonon_line_eV": 2.66, "relaxation_energy_eV": null, "mean_phonon_energy_meV": null, "huang_rhys_factor": null, "classical_barrier_to_nonradiative_capture_eV": null, "emission_peak_if_radiative_eV": null, "emission_width_at_300_K_eV": null}}, "structure": {"cell": {"a": 10.745, "c": 3.692}, "sites": [["Mo", "6h", 0.1086, 0.461, 0.25], ["O", "6h", 0.0141, 0.2818, 0.25], ["O", "6h", 0.2153, 0.7155, 0.25], ["O", "6h", 0.5013, 0.422, 0.25]], "relaxed_in": "r²SCAN", "starting_structure": "a calculated one from the Open Quantum Materials Database"}, "ground_state": {"method": "r²SCAN", "program": "our DFT code", "energy_above_hull_meV_per_atom": 45, "magnetic_order": "none"}, "notes_on_the_results": {"notes": ["Aligned by the mean electrostatic potential, HSE06's valence-band top lies 0.74 eV below r²SCAN's, and its conduction-band bottom 0.42 eV above r²SCAN's, whose gap is 3.16 eV with the supercell's settings. Unless it is said below, a deep level stays put while those edges move, so its depth changes by that edge's shift.", "The formation energies and levels are from single points in our DFT code with r²SCAN, at the same k-point, on the structures that VASP relaxed: the perfect cell's and the defect's at charges of +3, +2, +1, 0 and −1. The elements' energies are our DFT code's too, as the chemical potentials are. The structures, the spins, the orbitals that decide which states count and the relaxation that follows a capture are VASP's. So are r²SCAN's own gap and band edges above, and the energy by which the perfect crystal traps a carrier, which therefore compares only roughly with the energies here.", "At a charge of −1, it has 4 O at 1.74 to 2.06 Å, where Mo had 4 O at 1.67 to 1.96 Å. At a charge of +1, it has 6 O at 1.93 to 2.14 Å, where Mo had 5 O at 1.67 to 2.25 Å, and lies 0.4 Å off the site, and one O atom has moved 1.5 Å off its site, and two O have formed a bond of 1.49 Å. At a charge of +2, with one unpaired electron and 87% of the atoms' spin on two O, it has 6 O at 1.89 to 2.11 Å, where Mo had 4 O at 1.67 to 1.96 Å, and lies 0.6 Å off the site, and one O atom has moved 1.6 Å off its site, and two O have formed a bond of 1.34 Å.", "By these energies the crystal can't form from O₂ at 1000 K and 1 bar (−1.10 eV for O), so, of the growths that its competing phases allow, the one that needs the least of that gas is taken, whether or not it is the best. These energies put the crystal 11 meV per atom above its competing phases of other formulas, which is within the functional's error, so it is taken as level with them, which narrows the chemical potentials' range or fixes them.", "At a charge of 0 the defect can capture an electron from the conduction-band bottom, which frees 2.66 eV. The energy that the atoms then give to phonons is too sensitive to the small forces that were left on the initial structure, so it isn't given, and nor is what follows from it. Any error in HSE06's gap passes into these energies. This capture is at the level (0/−1), 1.66 eV above the valence-band top and 2.66 eV below the conduction-band bottom. That isn't among the levels above, since the state at a charge of 0 misses being stable by 0.06 eV where it comes nearest. In that state, with one unpaired electron and 77% of the atoms' spin on two O, it has 4 O at 1.83 to 2.01 Å, where Mo had 4 O at 1.67 to 1.96 Å. Transitions within Nb's own d or f shells weren't calculated. The electron is taken from its band's edge, though by this method it first traps itself in this crystal, by 0.50 eV, which would lower the zero-phonon line by as much.", "With the Fermi level near enough to the valence-band top, or less than 0.83 eV below the conduction-band bottom, its energy is below zero, so it would form until it had pushed the Fermi level back.", "With two or more holes, this defect may have a lower structure than the search found, since two O atoms can then bond, and not every pair was tried. So the values that this is likeliest to change aren't given, and the others are for the structures that were found.", "The remaining notes are on the crystal's structure and ground state.", "The crystal lies 45 meV per atom above another structure of this formula, one from the Materials Project in space group P2_1/c.", "Another structure of this formula, a measured one (COD 9014987) in space group Pnma, lies 17 meV per atom below the crystal."]}, "run_times": {"this_property": ["Our DFT code, r²SCAN single point (24 atoms, 54 k-points): 16 s on 4 vCPUs (Intel Xeon).", "Our DFT code, HSE06 single point with band energies, 2 runs (24 atoms, 20 k-points): 56 s (bands at 1 k-point) and 1.8 min (bands at 2 k-points) on 16 vCPUs (Intel Xeon).", "Our DFT code, r²SCAN single point with band energies (24 atoms, 72 k-points, bands at 4 k-points): 12 s on 4 vCPUs (Intel Xeon).", "Our DFT code, r²SCAN DFPT Γ-point phonons, permittivity and Born charges with their ground state (24 atoms, 54 k-points, further k-points of its own for the field's response): 58 s on 16 vCPUs (AMD EPYC).", "pydefect, finite-size charge corrections, 19 runs: 2 to 4 s each on 4 vCPUs (Intel Xeon), summing to 45 s.", "Our DFT code, r²SCAN single point, 6 runs (72 atoms, 1 k-point): from 39 s (charged cell) to 61 s (spin-polarised, charged cell) on 4 vCPUs (Intel Xeon), summing to 5.2 min.", "Its runs, timed or not, include those on the perfect crystal, and any on an element, but not those behind its hull of competing phases."]}}